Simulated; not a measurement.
{"formula": "ZrAlSb2", "space_group": "Amm2", "property": "relaxed structure and formation energy", "method": {"name": "r²SCAN", "program": "dft", "known_error": "On compounds other than oxides and halides in our tests, it missed measured formation enthalpies by 0.06 eV per atom and volumes by 1.6% on average. Its competing phases and elements may have used any of our builds. Put on one zero, their energies agreed within 0.13 meV per atom in nine of ten, but about one magnetic run in fifty ended in another state."}, "notes": ["A learned potential took the relaxation's first steps, and DFT finished it. No distortion of lower symmetry was looked for, except any that an order of spins or orbitals brings, so the crystal may be unstable against one.", "The values with spin–orbit coupling rest on a further run, with no atom moved. All the others leave it out.", "The hull is built from a list of measured and predicted phases of these elements, in the same method. Most of those were relaxed by a learned potential and then loosely by DFT, which in a few left the potential's cell as it was.", "In our tests the cohesive energies of 22 transition metals missed by 0.4 eV per atom on average, and a compound carries its elements' errors in proportion.", "The states at the Fermi level are averaged over about 0.1 eV.", "A label such as Sb1 counts that element's sites, in the structure's order.", "The formation energy is relative to ω-Zr (lower in r²SCAN than its usual form), fcc Al and rhombohedral Sb.", "Our list of phases has no other structure of this formula, so none was compared."], "structure": {"cell": {"a": 4.135, "b": 3.952, "c": 11.255}, "sites": [["Zr", "2a", 0, 0, 0], ["Al", "2b", 0.5, 0, 0.1854], ["Sb", "2a", 0, 0, 0.7088], ["Sb", "2b", 0.5, 0, 0.4231]], "relaxed_in": "r²SCAN", "before_relaxation": {"source": "a calculated one from the Alexandria database", "space_group": "Amm2", "cell": {"a": 4.164, "b": 3.955, "c": 11.239}, "sites": [["Zr", "2a", 0, 0, 0], ["Al", "2b", 0.5, 0, 0.1814], ["Sb", "2a", 0, 0, 0.7107], ["Sb", "2b", 0.5, 0, 0.4225]]}}, "values": {"formation_energy_eV_per_atom": -0.491, "energy_above_hull_meV_per_atom": 62, "cohesive_energy_eV_per_atom": 4.08, "band_gap_eV": 0.0, "states_at_fermi_level_per_eV_per_atom": 0.27, "unenhanced_sommerfeld_coefficient_mJ_per_K2_per_mol_of_atoms": 0.64, "density_g_per_cm3": 6.53, "volume_Å3_per_atom": 22.99, "magnetic_order": "none", "formation_energy_with_spin_orbit_eV_per_atom": -0.492, "band_gap_with_spin_orbit_eV": 0.0, "states_at_fermi_level_with_spin_orbit_per_eV_per_atom": 0.28, "dimensions_of_bonding": 3, "is_polar": true, "nearest_neighbours_Å": {"Al–Sb": 2.68, "Zr–Al": 2.94}, "neighbours": {"Zr": "2 Al at 2.94 Å and 7 Sb (4 at 2.99, 2 at 3.07 and 1 at 3.28 Å)", "Al": "5 Sb (1 at 2.68 and 4 at 2.87 Å) and 2 Zr at 2.94 Å", "Sb1": "4 Al at 2.87 Å and 3 Zr (2 at 3.07 and 1 at 3.28 Å)", "Sb2": "1 Al at 2.68 Å and 4 Zr at 2.99 Å"}, "shortest_distances_of_other_pairs_Å": {"Sb–Sb": 3.74, "Zr–Zr": 3.95, "Al–Al": 3.95}, "lowest_mixture_of_other_formulas": [{"formula": "Zr2AlSb3", "space_group": "P-4m2", "share_of_atoms": 0.75, "formation_energy_eV_per_atom": -0.647, "structure_is_from": "Alexandria"}, {"formula": "AlSb", "space_group": "F-43m", "share_of_atoms": 0.25, "formation_energy_eV_per_atom": -0.27, "structure_is_from": "the Materials Project"}], "energy_above_that_mixture_meV_per_atom": 62}, "notes_on_the_results": {"notes": ["No lower state came from starting with parallel or opposed spins."]}, "run_times": {"relaxation_and_ground_state": ["The learned potential PET-MAD, first guess at the structure, which DFT may not use (4 atoms): 13 s on 4 vCPUs (AMD EPYC).", "r²SCAN single point, 9 runs: from 5 s (4 atoms, 420 k-points, light settings) to 15 s (8 atoms, 210 k-points, spin-polarised, light settings) on 4 vCPUs (AMD EPYC), summing to 84 s.", "r²SCAN single point, 2 runs (8 atoms, spin-polarised, light settings): 8 s (200 k-points) and 8 s (270 k-points) on 16 vCPUs (AMD EPYC).", "r²SCAN relaxation (4 atoms, 400 k-points, 6 steps): 19 s on 4 vCPUs (AMD EPYC).", "r²SCAN relaxation (4 atoms, 2,304 k-points, 6 steps): 20 s on 16 vCPUs (AMD EPYC).", "r²SCAN single point with band energies (4 atoms, 480 k-points, bands at 369 k-points): 15 s on 4 vCPUs (AMD EPYC).", "r²SCAN single point with density of states (4 atoms, 1,500 k-points): 19 s on 4 vCPUs (AMD EPYC).", "r²SCAN+SOC single point with density of states (4 atoms, 1,500 k-points): 22 s on 16 vCPUs (AMD EPYC).", "Together these used 25 vCPU-minutes."]}}